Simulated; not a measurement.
{"formula": "RbAsSe2", "space_group": "C2/c", "property": "Bader charges", "method": {"name": "r²SCAN+rVV10, with Bader's analysis of the density", "program": "our DFT code", "known_error": "In our tests on over 100 crystals, our DFT code's and VASP's mean charges of an element differed by 0.01 e in the median, and by about 0.3 e at most, in perchlorates, where our DFT code's match a calculation with all the electrons."}, "notes": ["Sites are numbered by element in the order of the structure's list, and are given only where an element's atoms differ by 0.05 e or more.", "A Bader charge is not an oxidation state: in a salt it's usually smaller, and in an alloy it also counts how the atoms share the space.", "Our own script averages the atoms' charges, and gives any maximum of the density on a bond between two like atoms of a non-metal or metalloid to those atoms.", "The remaining notes are on the crystal's structure and ground state.", "The gap in r²SCAN+rVV10 is typically 20 to 30% too narrow, by our tests."], "structure": {"cell": {"a": 23.221, "b": 9.885, "c": 9.393, "beta": 102.15}, "sites": [["Rb", "4e", 0, 0.0112, 0.25], ["Rb", "4e", 0, 0.4666, 0.25], ["Rb", "8f", 0.2001, 0.0793, 0.3315], ["As", "8f", 0.1077, 0.2983, 0.6503], ["As", "8f", 0.1523, 0.3574, 0.0479], ["Se", "8f", 0.0569, 0.2774, 0.9952], ["Se", "8f", 0.1031, 0.0803, 0.5586], ["Se", "8f", 0.1494, 0.4061, 0.4608], ["Se", "8f", 0.1958, 0.2804, 0.8469]], "relaxed_in": "r²SCAN+rVV10", "starting_structure": "a measured one from the Crystallography Open Database"}, "values": {"mean_charges_e": {"Rb": 0.82, "As": 0.47, "Se": -0.64}, "charges_of_unlike_sites_e": {"Se1": -0.72, "Se2": -0.76, "Se3": -0.55, "Se4": -0.54}, "mean_basin_volumes_Å3": {"Rb": 29.8, "As": 24.7, "Se": 38.1}}, "ground_state": {"method": "r²SCAN+rVV10", "program": "our DFT code", "energy_above_hull_meV_per_atom": 0, "magnetic_order": "none"}, "run_times": {"this_property": ["Our DFT code, r²SCAN+rVV10 single point with Bader charges (32 atoms, 48 k-points): 62 s on 16 vCPUs (AMD EPYC)."]}}